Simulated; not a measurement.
{"formula": "K3Mo2Cl9", "space_group": "P6_3/m", "property": "altermagnetism and spin splitting", "method": {"name": "r²SCAN+U+rVV10 (U = 2.7 eV on Mo)", "program": "dft", "known_error": "Its classing of a given order agreed with a second analysis for all 137 antiferromagnets in our tests, so it is as sure as the calculated order and structure."}, "notes": ["These values belong to the calculated collinear order, which may well not be the real one, and another order would have others.", "The remaining notes are on the crystal's structure and ground state.", "r²SCAN+U+rVV10 can choose the wrong magnetic order, or give one to a crystal that really has none."], "caution": "The crystal's structure or ground state is in some doubt; see the notes after the results.", "values": {"is_altermagnet": false, "largest_spin_moment_within_a_sphere_μB": 2.04, "best_other_order_less_best_altermagnet_meV_per_magnetic_atom": -1.6}, "structure": {"cell": {"a": 6.967, "c": 17.639}, "sites": [["K", "2a", 0, 0, 0.25], ["K", "4f", "1/3", "2/3", 0.0611], ["Mo", "4f", "1/3", "2/3", 0.6616], ["Cl", "6h", -0.0046, 0.4574, 0.25], ["Cl", "12i", 0.1245, 0.3378, 0.5868]], "relaxed_in": "r²SCAN+U+rVV10 (U = 2.7 eV on Mo)", "starting_structure": "a measured one from the Crystallography Open Database"}, "ground_state": {"method": "r²SCAN+U+rVV10", "program": "dft", "energy_above_hull_meV_per_atom": 16, "magnetic_order": "antiferromagnetic"}, "notes_on_the_results": {"notes": ["In the calculated order, spins are opposed in all of the Mo–Mo pairs at 3.12 Å. The real crystal's pattern can be another.", "It isn't an altermagnet, since an inversion takes one spin's atoms to the other's, which makes the two spins' bands the same at every k-point. Of the orders that were searched, the best altermagnet lies 1.6 meV per Mo higher. That compares the best order of each sort on the structure and k-points of the search's rougher runs, and so leaves out what each gains by relaxing.", "The remaining notes are on the crystal's structure and ground state.", "Its cell's c ends 6% longer than in the measured structure from which it began, which is beyond the usual error.", "The gap in r²SCAN+U+rVV10 may be too narrow, but a U on Mo or W can also open a gap in a crystal that is really a metal.", "A U works against bonds between atoms of Mo or W, and favours moments in their place: in our tests with r²SCAN, it removed the pairs of MoO₂'s measured structure, and took the real La₂Mo₂O₇ from 9 to 67 meV per atom above the hull. Here such atoms have moments and lie near enough to bond, so those moments, the structure and any gap may be false, and the crystal may seem more stable than it is."]}}